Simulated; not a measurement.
{"formula": "Rb2NaI3", "space_group": "Immm", "property": "orbital make-up of the electronic states", "method": {"name": "r²SCAN+rVV10, with Löwdin's projections of the states", "program": "our DFT code", "known_error": "In our tests on 61 crystals, our DFT code and VASP agreed within 0.05 eV on a centre and 1 point on a share nine times in ten, but another choice of orbitals often changes a share by 10 to 60% of itself, and typically moves a centre by 0.1 eV, or by 0.3 for an early metal's d and 0.7 for a metal's p."}, "notes": ["Our DFT code projects the states on free atoms' orbitals, made orthogonal by Löwdin's method, and our own script averages over energy, so counts and shares are approximate.", "A shell's centre is the mean energy of the middle 80% of its filled states, over all its element's atoms, and its marks are the means around their 10% and 90% points. Its count includes its share of the bonds, so a formally empty shell has one too.", "Energies are from the valence-band top, and states are counted down to −17 eV. A shell may have gaps between its marks, so its centre is a mean and needn't be a level. Weight in a distant band can pull a mark far out, and the centre too.", "The shares of the highest filled and the lowest empty state are means over any states that are degenerate with them. Those within 0.3 eV can differ, since a flatter band nearby can outweigh that state.", "These states are calculated without spin–orbit coupling, which would split I 5p and Rb 4p.", "The remaining notes are on the crystal's structure and ground state.", "The gap of a halide in r²SCAN+rVV10 is typically 25 to 35% too narrow, by our tests.", "With spin–orbit coupling a gap in r²SCAN+rVV10 is usually too narrow, so it needn't be nearer the real one than the gap without."], "caution": "Some of these results are doubtful; see the notes after them.", "values": {"filled_shells": {"Rb 4p": {"electrons_per_atom": 6.0, "centre_eV": -9.52, "lower_mark_eV": -9.7, "upper_mark_eV": -9.4}, "I 5p": {"electrons_per_atom": 5.7, "centre_eV": -0.69, "lower_mark_eV": -1.3, "upper_mark_eV": -0.3}}, "shares_within_0.3_eV_of_the_valence_band_top_percent": {"I 5p": 99, "the rest": 1}, "shares_within_0.3_eV_of_the_conduction_band_bottom_percent": {"I 5p": 3, "the rest": 97}, "shares_of_the_highest_filled_state_percent": {"I 5p": 99, "the rest": 1}, "shares_of_the_lowest_empty_state_percent": {"the rest": 100}}, "structure": {"cell": {"a": 4.866, "b": 7.101, "c": 15.023}, "sites": [["Rb", "4i", 0, 0, 0.3272], ["Na", "2a", 0, 0, 0], ["I", "2d", 0.5, 0, 0.5], ["I", "4j", 0.5, 0, 0.1453]], "relaxed_in": "r²SCAN+rVV10", "starting_structure": "a calculated one from the Alexandria database"}, "ground_state": {"method": "r²SCAN+rVV10", "program": "our DFT code", "energy_above_hull_meV_per_atom": 28, "magnetic_order": "none"}, "notes_on_the_results": {"notes": ["The highest energy at which Rb 4p holds most of the states is −9.29 eV, and the next band begins 7.60 eV above that.", "The rest of the states lies in shells that aren't named, such as most elements' outer s, or in no orbital, as between the atoms. At the conduction-band bottom it is so large that the named shells are a poor description. Most metals' empty p shells aren't projected on, so their neighbours' counts and shares take in part of that weight."]}, "run_times": {"this_property": ["Our DFT code, r²SCAN+rVV10 single point with density of states (6 atoms, 6×6×6 k-mesh, 12×12×12 k-mesh for the density of states): 38 s on 16 vCPUs (Intel Xeon)."]}}